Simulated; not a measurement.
{"formula": "Rb2KCdH5", "space_group": "I4/mcm", "property": "effective masses", "method": {"name": "r²SCAN without spin–orbit coupling or phonons, as the bare bands' conductivity masses, averaged over each edge's carriers at 300 K", "program": "The DFT code and BoltzTraP2 26.3.1", "known_error": "In our tests against HSE06 with spin–orbit coupling, r²SCAN's mean masses were 8% off for the electrons of 12 semiconductors and 13% off for the holes of nine, which were mostly too light."}, "notes": ["A carrier's mass is the harmonic mean over directions.", "The distance to the next band is the least at one k-point, among the states within 0.1 eV of the edge.", "The remaining notes are on the crystal's structure and ground state.", "The gap in r²SCAN is typically 20 to 30% too narrow, by our tests."], "values": {"electron_mass_mₑ": 0.57, "electron_masses_by_direction_mₑ": {"in the ab plane": 0.61, "along c": 0.51}, "electron_density_of_states_mass_mₑ": 0.58, "effective_density_of_conduction_states_at_300_K_per_cm3": 1.1e+19, "conduction_bottom_at": "Γ", "distance_to_the_next_conduction_band_eV": 0.05, "hole_mass_mₑ": 1.7, "hole_masses_by_direction_mₑ": {"in the ab plane": 1.6, "along c": 2.1}, "hole_density_of_states_mass_mₑ": 1.6, "effective_density_of_valence_states_at_300_K_per_cm3": 5e+19, "valence_top_at": "Γ", "distance_to_the_next_valence_band_eV": 0.47}, "structure": {"cell": {"a": 7.887, "c": 12.005}, "sites": [["Rb", "8h", 0.1796, 0.6796, 0], ["K", "4a", 0, 0, 0.25], ["Cd", "4b", 0, 0.5, 0.25], ["H", "4c", 0, 0, 0], ["H", "16l", 0.1312, 0.6312, 0.3407]], "relaxed_in": "r²SCAN", "starting_structure": "a calculated one from the Alexandria database"}, "ground_state": {"method": "r²SCAN", "program": "dft", "energy_above_hull_meV_per_atom": 14, "magnetic_order": "none"}, "run_times": {"this_property": ["r²SCAN single point with band energies (18 atoms, 3×3×3 k-mesh, bands at 22 k-points): 20 s on 4 vCPUs (Intel Xeon).", "r²SCAN single point with band energies, 5 runs (18 atoms, 3×3×3 k-mesh): from 8 s (bands at 103 k-points) to 21 s (bands at 320 k-points) on 16 vCPUs (Intel Xeon), summing to 65 s.", "BoltzTraP2, band interpolation and Boltzmann transport (18 atoms, 7 bands, 305 irreducible k-points): 10 s on 4 vCPUs (Intel Xeon).", "Together these used 19 vCPU-minutes."]}}